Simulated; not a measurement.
{"formula": "Ni2RhTe6", "space_group": "P-31m", "property": "optical response and colour of a metal", "method": {"name": "r²SCAN+rVV10", "program": "dft", "known_error": "In our tests on 21 metals, its reflectance near 633 nm missed the measured one by 4 percentage points in the median, but by 19 to 28 in copper, TiN and AuAl₂, and in an earlier test by 38 in VN."}, "notes": ["The spectrum is that of independent particles, without local fields or spin–orbit coupling. The free electrons' damping isn't calculated, but taken as 0.1 eV. The transitions between bands are smeared by 0.1 eV, and their lifetimes, which would smooth peaks and dips, are left out.", "A reflectance is a flat surface's at normal incidence, and the colour is that of its mirror reflection in daylight. They and ε are means over polarisations. The film is free-standing and has that mean ε, and the sunlight is AM1.5G. The sphere is far smaller than the wavelength, and a value for a range is a mean over photon energy.", "Local fields would change ε most for light polarised perpendicular to its layers.", "The lowest plasmon is taken as the first energy at which ε₁ rises through zero with an ε₂ under 2, or under 5 if that zero is sharp. The strongest peak of energy loss can lie far higher. Over 8 eV ε₁ often grazes zero, so the plasmon can be many eV wide, and another zero could have counted. Its energy hasn't been tested against measurement."], "structure": {"cell": {"a": 6.748, "c": 5.298}, "sites": [["Ni", "2c", "1/3", "2/3", 0], ["Rh", "1a", 0, 0, 0], ["Te", "6k", 0.3398, 0, 0.2454]], "relaxed_in": "r²SCAN+rVV10", "starting_structure": "a calculated one from the Alexandria database"}, "values": {"unscreened_plasma_energy_of_free_electrons_eV": 4.27, "least_unscreened_plasma_energy_over_polarisations_eV": 3.59, "polarisation_of_plasmon_and_onset": "across c", "lowest_plasmon_eV": 18.52, "interband_onset_eV": null, "reflectance_percent": {"450 nm": 58, "550 nm": 60, "633 nm": 61, "650 nm": 61}, "permittivity_at_633_nm": {"ε1": -5.4, "ε2": 24}, "interband_ε2": {"0.5 eV": 49, "0.75 eV": 38, "1 eV": 31, "1.25 eV": 32, "1.5 eV": 30, "2 eV": 23, "3 eV": 9.2, "5 eV": 5.3}, "plasmonic_quality_−ε1/ε2_at_633_nm": 0.23, "colour_CIELAB": {"L*": 82, "a*": 0, "b*": 2, "C*": 2}, "sunlight_absorbed_by_an_opaque_piece_percent": 39, "daylight_through_a_10_nm_film_percent": 22, "width_of_hyperbolic_range_eV": 0.0, "absorption_of_a_small_sphere_in_water_um2_per_um3": {"400 to 700 nm": 17, "700 to 1350 nm": 4.5}, "mean_interband_ε2_from_800_to_2500_nm": 35}, "ground_state": {"method": "r²SCAN+rVV10", "program": "dft", "energy_above_hull_meV_per_atom": 0, "magnetic_order": "none"}, "notes_on_the_results": {"notes": ["The free electrons' plasma energy is 4.27 eV (4.6 across c and 3.6 along c). The plasmon is given for light polarised across c, where the crystal conducts best. That polarisation's ε₁ first rises through zero at 4.59 eV, but with an ε₂ of 4.9 that is too damped to count as a plasmon. With such a loss a zero counts only if its width is under a fifth of its energy, and this one's width is 1.87 eV. The lowest zero that is sharp, or has little loss, is the plasmon at 18.52 eV.", "For light polarised across c, the ε₂ of the transitions between bands is already over 1 at 0.3 eV, the lowest energy that is looked at, so no onset is given. A clear window, in which it stays under 1 just above the plasmon, is looked for only where the plasmon lies under 5 eV.", "At 633 nm, by axis, ε is −8.2 + 23i across c and 0.15 + 26i along c. Depending on the polarisation, it reflects 63% across c and 58% along c, a contrast of 6 points by the unrounded values.", "The absorption of a small sphere of it in water has no strong, clear peak between 0.5 and 5 eV, but rises to 76 μm² per μm³ by 5 eV. The sphere's plasmon needs ε₁ near −3.5 and a small ε₂.", "From 4.59 eV to 7.03 eV, ε₁ is negative for one polarisation and positive for another, and that is the widest of several such stretches. But to count as hyperbolic it has to be larger in size than ε₂ in both, and no such range is 0.05 eV wide. Within that stretch it comes nearest at 5.52 eV, where ε is 1.3 + 5.3i across c and −2.1 + 4.5i along c."]}, "run_times": {"this_property": ["r²SCAN+rVV10 single point with independent-particle optics (9 atoms, 324 k-points, 149 bands, k·p interpolation between the k-points): 1.9 min on 4 vCPUs (AMD EPYC)."]}}